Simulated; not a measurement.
{"formula": "Mn3(PO4)2", "space_group": "P2_1/c", "property": "Bader charges", "method": {"name": "r²SCAN+U (U = 1.7 eV on Mn), with Bader's analysis of the density", "program": "our DFT code", "known_error": "In our tests on over 100 crystals, our DFT code's and VASP's mean charges of an element differed by 0.01 e in the median, and by about 0.3 e at most, in perchlorates, where our DFT code's match a calculation with all the electrons."}, "notes": ["A Bader charge is not an oxidation state: in a salt it's usually smaller, and in an alloy it also counts how the atoms share the space.", "Our own script averages the atoms' charges, and gives any maximum of the density on a bond between two like atoms of a non-metal or metalloid to those atoms.", "The remaining notes are on the crystal's structure and ground state.", "In our tests on oxides of divalent Mn or Ni, the gap in r²SCAN with a U was mostly too narrow, by up to 1.8 eV.", "r²SCAN+U can choose the wrong magnetic order, or give one to a crystal that really has none."], "caution": "The crystal's structure or ground state is in some doubt; see the notes after the results.", "values": {"mean_charges_e": {"Mn": 1.6, "P": 3.87, "O": -1.57}, "mean_basin_volumes_Å3": {"Mn": 10.9, "P": 2.8, "O": 14.9}}, "structure": {"cell": {"a": 5.254, "b": 6.685, "c": 9.979, "beta": 116.33}, "sites": [["Mn", "2a", 0, 0, 0], ["Mn", "4e", 0.2848, 0.1574, 0.3732], ["P", "4e", 0.3438, 0.6665, 0.3067], ["O", "4e", 0.1319, 0.7089, 0.1434], ["O", "4e", 0.2371, 0.0151, 0.8626], ["O", "4e", 0.3573, 0.1281, 0.1829], ["O", "4e", 0.3679, 0.6562, 0.9108]], "relaxed_in": "r²SCAN+U (U = 1.7 eV on Mn)", "starting_structure": "a measured one from the Crystallography Open Database"}, "ground_state": {"method": "r²SCAN+U", "program": "our DFT code", "energy_above_hull_meV_per_atom": 0, "magnetic_order": "ferrimagnetic", "kind_of_order_is_decided_in_this_method": false}, "notes_on_the_results": {"notes": ["The remaining notes are on the crystal's structure and ground state.", "The magnetic order is undecided, since the lowest states are too close to rank with confidence.", "The gap depends on the order: in r²SCAN+U and on the same k-points, another state, with opposed spins and no net moment, has a gap that is 0.24 eV wider."]}, "run_times": {"this_property": ["Our DFT code, r²SCAN+U single point with Bader charges (26 atoms, 144 k-points, spin-polarised): 58 s on 16 vCPUs (AMD EPYC)."]}}